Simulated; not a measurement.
{"formula": "CaCo2GeSi", "space_group": "I4mm", "property": "surface energy and work function", "of": {"face": "(0 0 1)", "terminations": ["Ca, with Si at 1.37 Å beneath it as cut", "Ge, with 2 Co at 1.26 Å beneath it as cut"]}, "method": {"name": "r²SCAN on a slab", "program": "dft", "known_error": "In our r²SCAN tests, work functions were 0.2 eV too low on average and up to 0.7 (37 faces of 16 crystals), and five elements' mean surface energies within 21% of measurement; compounds' are untested."}, "notes": ["The slab has no spin, so any moment that Co would take up at the face is left out.", "The surface stress is rough: in our test on one face of a metal, it went from 0.8 to 1.9 N/m with the mesh and the thickness.", "The cut breaks 26.3 Ca–Co (3.23 Å), 26.3 Ca–Ge (3.05 Å) and 6.6 Ge–Si (2.68 Å) bonds per nm², for the two new faces together.", "The slab's two sides differ, so its energy and stress are their means, and any pair of numbers is in the order of the terminations.", "The slab is bare and stoichiometric. A learned potential (PET-OMat) chose its cut and starting positions, from which r²SCAN relaxed it, with its middle held. A reconstruction may have been missed, and no other thickness was tried.", "The remaining notes are on the crystal's structure and ground state.", "r²SCAN puts the magnetic metals Cr, Fe and Co too low in energy beside many of their compounds, so one that has been made can seem unstable, most of all where that element is among its competing phases."], "structure": {"cell": {"a": 3.898, "c": 10.088}, "sites": [["Ca", "2a", 0, 0, 0], ["Co", "4b", 0, 0.5, 0.2446], ["Ge", "2a", 0, 0, 0.3697], ["Si", "2a", 0, 0, 0.6356]], "relaxed_in": "r²SCAN", "starting_structure": "a calculated one from the Open Quantum Materials Database", "slab": {"atoms": 15, "thickness_A": 15.1, "surface_cell": {"a": 3.9, "b": 3.9, "gamma": 90.0}}}, "values": {"mean_surface_energy_J_per_m2": 1.27, "work_function_eV": [2.7, 4.64], "mean_tensile_surface_stress_averaged_over_directions_N_per_m": 0.6, "outer_atoms_move_out_from_slab_middle_A": [{"Ca": -0.12}, {"Ge": -0.13}]}, "ground_state": {"method": "r²SCAN", "program": "dft", "energy_above_hull_meV_per_atom": 19, "magnetic_order": "none"}, "notes_on_the_results": {"notes": ["Another cut of this face gives 1.32 J/m², as the mean of its two sides."]}, "run_times": {"this_property": ["The learned potential PET-OMat, first guess at the structure, which DFT may not use (5 atoms): 9 s on 4 vCPUs (Intel Xeon).", "The learned potential PET-OMat, screening and relaxations of candidate slabs, 3 runs (at most 112 atoms): from 44 s (1 face) to 3.0 min (12 faces) on 16 vCPUs, summing to 4.5 min.", "r²SCAN relaxation in a fixed cell, 5 runs (cell with vacuum): from 20 s (15 atoms, 100 k-points, 4 steps) to 2.6 min (40 atoms, 35 k-points, 5 steps) on 16 vCPUs (Intel Xeon), summing to 7.5 min.", "r²SCAN single point, 4 runs: from 73 s to 2.6 min (both of those: 5 atoms, 2,548 k-points) on 4 vCPUs (Intel Xeon), summing to 7.0 min.", "r²SCAN single point, 6 runs: from 33 s (20 atoms, 196 k-points, cell with vacuum) to 4.3 min (40 atoms, 70 k-points, cell with vacuum) on 16 vCPUs, summing to 10 min.", "Together these used 6.4 vCPU-hours.", "These runs were for 5 cuts of its faces together."]}}